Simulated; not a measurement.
{"formula": "Ta4N5", "space_group": "I4/m", "property": "lattice thermal conductivity", "of": {"temperature_K": 600}, "method": {"name": "the phonons' Boltzmann equation with three-phonon, four-phonon and isotope scattering but none by electrons, and wave-like tunnelling between branches, on forces from r²SCAN", "program": "The DFT code, phono3py 4.13 and FourPhonon 1.3, with our own scripts for the force constants", "known_error": "In our test on six metals, against the lattice's part in published calculations that have the electrons' scattering, three came within 15% and three were about 2 to 4 times too high, and four carbides and nitrides that we checked for their high values were 4 to 9 times too high."}, "notes": ["The conductivity is a mean over directions, for the perfect lattice as it is at 0 K, whether or not that survives to this temperature.", "The force constants were fitted to the forces in 132 randomly displaced supercells, without the long-range forces of Born charges, which need a gap.", "In r²SCAN the crystal has no gap, or one of under 0.1 eV. Heat that electrons carry, which is most of a good metal's, is left out, and so is their scattering of phonons. In our test, InAs, InSb and black phosphorus, whose calculated gaps are under 0.1 eV, came within 13% of their measured conductivities. Cu, TiC and θ-TaN came within 15% of the lattice's part in published calculations that have that scattering, but W was 4 times as high. Al was about 2 to 3.5 times as high as published even without it. TiN, HfN, TaC and NbC, which were checked for their high values, were 4 to 9 times as high as published lattice parts.", "The strongest bonds set the cubic forces' share, which says little of a loosely held atom.", "The carriers' medians are weighted by the heat that each mode carries, and that of the free path needn't be the product of the other two. These medians follow whichever modes still carry the heat, so more scattering can raise them.", "Branches are counted from the lowest at each wavevector.", "The phonons' mesh has 1,078 wavevectors, and a listed mode's share of the heat is that of all its equivalent wavevectors together. The modes nearest Γ also stand for the longer waves that the mesh misses, so their shares, and those of the lowest frequencies, depend on the mesh.", "Tunnelling between branches is in the conductivity, and is left out of the shares of the heat and of the medians. Tunnelling isn't calculated again for any figure in grains, with one isotope or without four-phonon scattering.", "The grains' walls are taken to scatter every phonon.", "The heat capacity and the diffusivity too are the vibrations' alone.", "The supercells' electrons are smeared by 0.2 eV, which weakens any anomaly that comes from the Fermi surface.", "Wavevectors q are in the reciprocal axes of the conventional cell.", "The values leave out spin–orbit coupling."], "values": {"conductivity_W_per_m_K": 7.4, "conductivity_by_axis_W_per_m_K": {"a": 6.4, "b": 6.4, "c": 9.5}, "isotopically_pure_conductivity_W_per_m_K": 7.4, "conductivity_in_100_nm_grains_W_per_m_K": 5.0, "lattice_thermal_diffusivity_mm2_per_s": 2.2, "isochoric_heat_capacity_MJ_per_m3_K": 3.41, "heat_carriers": {"median_free_path_nm": 31, "median_speed_km_per_s": 2.9, "median_lifetime_ps": 10, "percent_of_heat_capacity_that_carries_half_the_heat": 0.92}, "frequency_below_which_heat_is_carried_cm-1": {"50%": 78, "90%": 162}, "percent_of_heat_by_frequency_cm-1": {"0 to 50": 28, "50 to 100": 35, "100 to 150": 22, "150 to 200": 10, "200 to 250": 0, "250 to 300": 0, "300 to 350": 0, "350 to 400": 1, "over 400": 4}, "percent_of_heat_by_branch": {"1": 32, "2": 16, "3": 16, "4": 4, "5": 2, "6": 4, "7 to 27": 26}, "modes_that_carry_the_most_heat": [{"branch": 1, "at": "q = (1/7, 0, 0)", "equivalent_wavevectors": 4, "frequency_cm-1": 23, "speed_km_per_s": 3.2, "lifetime_ps": 130, "percent_of_heat": 5.3}, {"branch": 3, "at": "q = (1/7, 0, 1/11)", "equivalent_wavevectors": 8, "frequency_cm-1": 63, "speed_km_per_s": 6.1, "lifetime_ps": 15, "percent_of_heat": 4.0}, {"branch": 3, "at": "q = (1/7, 1/7, 1/11)", "equivalent_wavevectors": 8, "frequency_cm-1": 73, "speed_km_per_s": 5.5, "lifetime_ps": 18, "percent_of_heat": 3.5}, {"branch": 2, "at": "q = (1/7, 0, 0)", "equivalent_wavevectors": 4, "frequency_cm-1": 25, "speed_km_per_s": 4.2, "lifetime_ps": 50, "percent_of_heat": 3.4}, {"branch": 2, "at": "q = (0, 0, 1/11)", "equivalent_wavevectors": 2, "frequency_cm-1": 23, "speed_km_per_s": 3.2, "lifetime_ps": 130, "percent_of_heat": 2.6}, {"branch": 1, "at": "q = (0, 0, 1/11)", "equivalent_wavevectors": 2, "frequency_cm-1": 23, "speed_km_per_s": 3.2, "lifetime_ps": 130, "percent_of_heat": 2.6}, {"branch": 1, "at": "q = (1/7, 0, 1/11)", "equivalent_wavevectors": 8, "frequency_cm-1": 33, "speed_km_per_s": 3.5, "lifetime_ps": 30, "percent_of_heat": 2.5}, {"branch": 1, "at": "q = (1/7, 1/7, 0)", "equivalent_wavevectors": 4, "frequency_cm-1": 32, "speed_km_per_s": 3.2, "lifetime_ps": 63, "percent_of_heat": 2.1}], "heat_capacity_weighted_anharmonic_linewidth_percent_of_frequency": 2.3, "cubic_forces_at_classical_thermal_displacements_percent_of_harmonic": 19, "four_phonon_percent_of_heat_carrying_phonons_scattering": 14, "tunnelling_percent_of_conductivity": 4}, "structure": {"cell": {"a": 6.862, "c": 4.267}, "sites": [["Ta", "8h", 0.1055, 0.2832, 0], ["N", "2a", 0, 0, 0], ["N", "8h", 0.1915, 0.5916, 0]], "relaxed_in": "r²SCAN", "starting_structure": "a calculated one from the Materials Project"}, "ground_state": {"method": "r²SCAN", "program": "dft", "energy_above_hull_meV_per_atom": 52, "magnetic_order": "none"}, "notes_on_the_results": {"notes": ["The conductivity would be 20% higher without four-phonon scattering, and unchanged in the relaxation-time approximation.", "Our own correction for the longest sound waves, which phono3py's mesh samples poorly, gives 12% of the conductivity.", "A separate calculation of its harmonic spectrum, by frozen waves, found no imaginary mode at its own wavevectors."]}, "run_times": {"this_property": ["Drawing of randomly displaced supercells: 1 s on 4 vCPUs (AMD EPYC).", "r²SCAN single point, 136 runs: from 8 s (27 atoms, 48 k-points) to 52 s (45 atoms, 98 k-points) on 16 vCPUs (AMD EPYC), summing to 44 min.", "phono3py and FourPhonon, phonon Boltzmann transport with three-phonon scattering and randomly sampled four-phonon processes, after a fit of force constants to given forces (9 atoms, 1,078 three-phonon q-points): 2.8 min on 16 vCPUs (Intel Xeon).", "Together these used 12 vCPU-hours."]}}